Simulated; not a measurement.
{"material": "amorphous SiO₂/largely crystalline HfO₂ with an oxide layer of 75% Eu and 25% La", "family": "dipole layers between amorphous silica and largely crystalline hafnia", "design": {"dopant": "Eu", "codopant": "La", "share": 25}, "added_cations_1e14_per_cm2": {"Eu": 5.44, "La": 1.81}, "method": "Learned potentials made this structure. NEP89 quenched the two films, and PET-MAD relaxed them, and then, with every mass set to 25 u, melted the middle of the stack at 5000 K, held it at 3200 K for 4.5 ps, cooled it to 1400 K in 9 ps and then to 100 K, and relaxed it. r²SCAN in VASP at 420 eV (PAW, Γ point, dipole correction) then relaxed it for up to 12 steps, towards 0.12 eV/Å. Atoms tagged 0 stayed where the potentials put them, and those tagged 2 moved as one body. A threshold shift is the vacuum step of a blank, which is the same stack with a layer of HfO₂, less this stack's. The learned potential is poor for open 4f shells, so it melted Y in place of Eu, and only the DFT relaxation tells the two apart. There Eu is trivalent, with its 4f electrons held in the core, so their levels are left out of the gap. Our DFT code has no PAW file of Eu, Gd or Yb with 4f in the core, so VASP calculated these cells. The undoped ones are our DFT code's.", "check_against_measurements": "This method missed its check: for six elements, differences between mean shifts were 0.32 V off, where 0.25 was allowed and predicting no change gives 0.44. That supports a large change's direction, and not its size. The other quantities are unchecked. No measured shift was compared for Eu.", "limits": "There is no silicon channel, gate metal or fixed charge, and the layer was put at the interface by hand. The potentials have no explicit long-range electrostatics. PET-MAD's energies favour large dipoles more than r²SCAN's do, so it probably exaggerates differences between layers. The slab's free faces can set its gap. The melt's height is fixed by an assumed volume for each oxide, which the added thickness mostly repeats.", "note": "This is one small glass. Its step scatters from glass to glass by 0.6 to 1.2 V, depending on the layer, so only the mean of many is a prediction. A state's shares are of its weight inside VASP's PAW spheres, and another division would give other shares.", "zero_of_the_shifts": "The blank only adds HfO₂ to HfO₂, which should shift nothing, yet its vacuum step lies 0.26 ± 0.05 V from that of the stack with no layer, for an unknown cause. So the zero of these shifts is unsure by about that much, and those from the blank were mostly more negative than the measured ones.", "threshold_shift_of_all_cells_V": {"mean": -0.453, "standard_error": 0.068, "cells": 128, "mean_from_the_stack_with_no_layer": -0.188}, "r2SCAN": {"vacuum_step_hafnia_less_silica_eV": -1.511, "slab_gap_eV": 4.018, "highest_filled_state_shares": {"Si": 0.0, "O": 0.9, "Hf": 0.0, "Eu": 0.08, "La": 0.01}, "lowest_empty_state_shares": {"Si": 0.0, "O": 0.13, "Hf": 0.85, "Eu": 0.0, "La": 0.01}, "threshold_shift_V": -0.321, "largest_force_left_eV_per_angstrom": 0.172, "dopants": {"Eu": {"effective_coordination_number": 5.96, "oxygen_bond_angstrom": 2.356, "share_of_its_oxygens_on_Si": 0.57, "share_of_its_oxygens_on_Hf": 0.54}, "La": {"effective_coordination_number": 5.83, "oxygen_bond_angstrom": 2.494, "share_of_its_oxygens_on_Si": 0.36, "share_of_its_oxygens_on_Hf": 0.79}}, "Si_O_Si_bridges": 41, "oxygens_on_one_Si": 14, "O_O_bonds": 0}, "structure_from_the_learned_potentials": {"cell_angstrom": [10.5, 10.5, 29.0], "elements": "Si O O O O Si O Si O O O O O O O O Si O O O O Si Si O Si Si Si Si O O O O O O O O O Si O O O Si Si O O O Si O Si Si Si Si O O Si O O O O O O O Si Si O O Si Si O Si O O Hf O O O Hf O O Hf O Hf Hf Hf O O O Hf Hf Hf O O O O O O O O O O O Hf O Hf Hf O O O Hf Hf O Hf O Hf O O O O O Hf Hf O O O O O Hf O O O O Hf Hf O Hf O O O O O O O Hf Hf O Eu Eu O O O Eu O Eu O O La O Eu La O O Eu O O", "tags": "11111001100110100000000001110111011111111100100110011011011010110000000121211111112121121212121212212222112111111121222221222111221221112222122211111111111111111111", "positions_angstrom": [[1.772, 9.336, 13.885], [6.55, 5.657, 9.289], [8.955, 8.852, 12.645], [2.607, 7.971, 10.814], [3.967, 10.276, 10.292], [8.188, 0.898, 6.667], [1.486, 5.811, 5.018], [2.576, 9.607, 10.807], [8.007, 7.056, 10.97], [5.612, 6.841, 7.015], [10.018, 4.666, 8.277], [6.473, 1.084, 12.383], [2.021, 2.275, 11.245], [2.063, 1.444, 7.638], [8.862, 9.313, 10.086], [3.98, 1.221, 5.689], [5.26, 0.381, 6.26], [0.76, 6.857, 7.333], [5.217, 0.581, 7.861], [10.128, 4.132, 5.771], [8.543, 2.496, 6.994], [6.962, 6.324, 7.813], [1.515, 7.2, 5.927], [6.756, 0.891, 5.855], [4.861, 9.972, 8.969], [1.494, 6.79, 10.868], [0.457, 2.332, 10.883], [5.671, 6.564, 13.435], [9.312, 0.175, 5.693], [6.185, 1.472, 14.96], [5.642, 6.424, 11.817], [3.973, 1.174, 13.704], [3.102, 7.544, 6.141], [0.065, 7.526, 10.946], [10.262, 1.424, 12.057], [2.235, 9.953, 12.4], [6.266, 9.424, 9.567], [0.504, 4.688, 12.621], [1.478, 10.202, 9.794], [0.095, 1.798, 9.351], [8.132, 3.42, 14.042], [8.128, 4.763, 13.183], [1.259, 4.335, 5.732], [4.125, 8.691, 8.276], [1.599, 5.839, 9.562], [7.865, 5.227, 6.948], [2.407, 1.551, 6.008], [7.514, 4.636, 11.675], [6.896, 5.915, 10.862], [0.943, 5.465, 8.154], [9.067, 4.085, 7.026], [7.731, 9.179, 8.948], [1.741, 1.606, 15.803], [0.387, 9.993, 7.557], [9.129, 8.183, 11.198], [10.462, 3.862, 11.306], [1.448, 0.438, 5.312], [1.303, 7.824, 13.92], [4.48, 5.606, 14.159], [7.754, 7.709, 8.246], [1.601, 5.779, 12.132], [8.077, 10.421, 8.012], [5.481, 1.708, 13.437], [4.881, 4.106, 14.703], [0.643, 8.482, 5.375], [5.111, 9.277, 5.936], [0.287, 9.986, 5.934], [4.492, 8.036, 6.819], [2.027, 2.975, 5.274], [0.948, 0.635, 8.558], [1.867, 4.512, 7.235], [5.303, 3.344, 13.34], [8.508, 9.656, 22.443], [8.127, 6.187, 20.191], [4.627, 9.65, 23.93], [7.552, 8.014, 17.801], [9.782, 0.701, 19.718], [2.686, 8.054, 18.217], [1.842, 6.077, 16.237], [1.671, 8.051, 20.004], [3.802, 0.708, 18.336], [8.595, 4.402, 19.346], [0.673, 0.895, 23.54], [0.097, 0.4, 16.389], [7.393, 0.908, 22.16], [6.235, 9.901, 19.244], [2.768, 4.298, 18.281], [5.925, 0.902, 23.554], [2.266, 0.906, 19.699], [3.265, 6.141, 22.449], [0.812, 9.907, 20.183], [1.818, 9.643, 23.968], [5.347, 7.393, 19.444], [4.628, 6.144, 23.931], [8.39, 2.526, 20.137], [1.82, 6.14, 23.968], [0.316, 8.836, 16.451], [7.073, 6.156, 23.982], [1.823, 2.641, 23.967], [2.925, 9.528, 15.021], [4.678, 4.4, 21.966], [0.676, 7.893, 23.545], [4.674, 0.898, 21.968], [0.675, 4.393, 23.544], [4.46, 9.133, 18.643], [0.141, 7.292, 19.138], [4.63, 2.652, 23.923], [3.284, 2.622, 20.33], [7.261, 9.975, 17.069], [7.53, 2.744, 16.053], [5.14, 9.451, 16.753], [7.289, 8.079, 19.776], [6.147, 4.256, 15.71], [0.403, 7.051, 17.211], [9.92, 0.907, 21.957], [2.759, 6.078, 20.286], [9.925, 7.901, 21.961], [4.678, 7.892, 21.971], [9.878, 9.656, 23.914], [5.924, 4.403, 23.556], [8.511, 6.156, 22.449], [5.405, 7.874, 14.273], [7.396, 7.904, 22.164], [7.073, 2.654, 23.976], [7.07, 9.654, 23.973], [9.318, 6.521, 16.125], [1.647, 4.121, 19.922], [8.546, 9.62, 20.37], [2.147, 0.893, 22.152], [9.879, 6.151, 23.922], [0.765, 2.313, 20.177], [8.509, 2.657, 22.445], [3.264, 9.644, 22.451], [6.691, 1.512, 17.454], [4.404, 5.587, 18.812], [0.498, 10.332, 14.265], [9.922, 4.404, 21.96], [2.151, 7.891, 22.159], [7.395, 4.41, 22.165], [2.147, 4.392, 22.154], [0.883, 0.913, 18.184], [9.881, 2.652, 23.917], [5.926, 7.9, 23.558], [3.263, 2.644, 22.446], [4.897, 6.324, 17.036], [3.964, 0.831, 15.94], [7.132, 6.147, 16.466], [3.732, 3.358, 15.534], [8.998, 0.141, 17.93], [3.275, 9.602, 20.326], [3.614, 7.454, 15.605], [1.117, 3.808, 13.854], [1.827, 1.705, 13.289], [5.798, 4.269, 19.139], [9.627, 5.478, 13.17], [5.739, 1.952, 19.64], [8.073, 4.267, 17.438], [9.664, 8.028, 14.518], [8.507, 0.724, 13.317], [9.251, 1.754, 15.72], [8.268, 9.624, 15.396], [1.765, 3.857, 16.158], [10.5, 4.587, 18.85], [7.193, 5.984, 13.934]]}, "structure_after_r2SCAN": {"cell_angstrom": [10.5, 10.5, 29.0], "elements": "Si O O O O Si O Si O O O O O O O O Si O O O O Si Si O Si Si Si Si O O O O O O O O O Si O O O Si Si O O O Si O Si Si Si Si O O Si O O O O O O O Si Si O O Si Si O Si O O Hf O O O Hf O O Hf O Hf Hf Hf O O O Hf Hf Hf O O O O O O O O O O O Hf O Hf Hf O O O Hf Hf O Hf O Hf O O O O O Hf Hf O O O O O Hf O O O O Hf Hf O Hf O O O O O O O Hf Hf O Eu Eu O O O Eu O Eu O O La O Eu La O O Eu O O", "tags": "11111001100110100000000001110111011111111100100110011011011010110000000121211111112121121212121212212222112111111121222221222111221221112222122211111111111111111111", "positions_angstrom": [[1.877, 9.218, 13.797], [6.576, 5.571, 9.233], [8.984, 8.686, 12.569], [2.678, 7.925, 10.746], [3.975, 10.284, 10.283], [8.188, 0.898, 6.667], [1.486, 5.811, 5.018], [2.604, 9.558, 10.748], [8.11, 6.903, 10.862], [5.612, 6.841, 7.015], [10.018, 4.666, 8.277], [6.652, 0.999, 12.126], [2.065, 2.293, 11.133], [2.063, 1.444, 7.638], [8.884, 9.25, 10.058], [3.98, 1.221, 5.689], [5.26, 0.381, 6.26], [0.76, 6.857, 7.333], [5.217, 0.581, 7.861], [10.128, 4.132, 5.771], [8.543, 2.496, 6.994], [6.962, 6.324, 7.813], [1.515, 7.2, 5.927], [6.756, 0.891, 5.855], [4.861, 9.972, 8.969], [1.574, 6.741, 10.827], [0.484, 2.3, 10.85], [5.726, 6.455, 13.319], [9.312, 0.175, 5.693], [6.379, 1.307, 14.691], [5.714, 6.283, 11.711], [4.16, 0.997, 13.475], [3.102, 7.544, 6.141], [0.147, 7.486, 10.885], [10.364, 1.351, 12.026], [2.262, 9.877, 12.327], [6.266, 9.413, 9.567], [0.558, 4.633, 12.566], [1.496, 10.174, 9.765], [0.068, 1.77, 9.336], [8.271, 3.372, 14.019], [8.208, 4.678, 13.114], [1.259, 4.335, 5.732], [4.125, 8.691, 8.276], [1.668, 5.792, 9.53], [7.865, 5.227, 6.948], [2.407, 1.551, 6.008], [7.601, 4.513, 11.612], [6.974, 5.781, 10.787], [0.943, 5.465, 8.154], [9.067, 4.085, 7.026], [7.726, 9.179, 8.939], [1.818, 1.386, 15.696], [0.387, 9.993, 7.557], [9.176, 8.069, 11.106], [10.469, 3.816, 11.273], [1.448, 0.438, 5.312], [1.532, 7.669, 13.844], [4.598, 5.454, 14.061], [7.754, 7.709, 8.246], [1.665, 5.71, 12.073], [8.077, 10.421, 8.012], [5.639, 1.575, 13.189], [4.946, 3.921, 14.54], [0.643, 8.482, 5.375], [5.111, 9.277, 5.936], [0.287, 9.986, 5.934], [4.492, 8.036, 6.819], [2.027, 2.975, 5.274], [0.948, 0.635, 8.558], [1.867, 4.512, 7.235], [5.419, 3.212, 13.16], [8.742, 9.35, 22.246], [8.34, 5.88, 19.994], [4.862, 9.344, 23.733], [7.78, 7.769, 17.688], [9.985, 0.414, 19.553], [2.875, 7.806, 18.07], [1.93, 5.881, 16.141], [1.876, 7.773, 19.854], [3.998, 0.423, 18.213], [8.836, 4.099, 19.169], [0.908, 0.589, 23.344], [0.21, 0.166, 16.257], [7.627, 0.602, 21.963], [6.428, 9.611, 19.095], [2.967, 4.019, 18.138], [6.159, 0.596, 23.357], [2.449, 0.603, 19.536], [3.5, 5.834, 22.252], [1.018, 9.601, 20.016], [2.053, 9.336, 23.771], [5.56, 7.111, 19.265], [4.862, 5.838, 23.734], [8.624, 2.245, 19.965], [2.054, 5.834, 23.771], [0.447, 8.601, 16.379], [7.307, 5.85, 23.785], [2.057, 2.335, 23.77], [3.028, 9.462, 14.913], [4.912, 4.094, 21.769], [0.91, 7.587, 23.348], [4.908, 0.592, 21.772], [0.909, 4.087, 23.347], [4.659, 8.854, 18.494], [0.365, 6.925, 19.064], [4.865, 2.346, 23.726], [3.481, 2.33, 20.154], [7.42, 9.702, 16.966], [7.641, 2.505, 15.88], [5.33, 9.176, 16.624], [7.48, 7.785, 19.637], [6.171, 3.959, 15.614], [0.516, 6.815, 17.125], [10.155, 0.601, 21.76], [2.986, 5.783, 20.122], [10.159, 7.595, 21.764], [4.912, 7.586, 21.774], [10.112, 9.35, 23.718], [6.159, 4.096, 23.359], [8.745, 5.85, 22.252], [5.382, 7.809, 14.035], [7.63, 7.598, 21.967], [7.308, 2.348, 23.779], [7.305, 9.348, 23.776], [9.477, 6.22, 16.05], [1.864, 3.821, 19.767], [8.761, 9.313, 20.19], [2.381, 0.587, 21.956], [10.113, 5.845, 23.725], [0.983, 2.029, 20.016], [8.743, 2.351, 22.248], [3.498, 9.338, 22.254], [6.744, 1.226, 17.229], [4.563, 5.334, 18.638], [0.535, 10.095, 14.19], [10.157, 4.098, 21.763], [2.386, 7.585, 21.962], [7.63, 4.103, 21.968], [2.382, 4.086, 21.957], [1.048, 0.612, 18.056], [10.115, 2.346, 23.72], [6.161, 7.594, 23.361], [3.498, 2.338, 22.249], [5.007, 6.108, 16.894], [4.189, 0.663, 15.792], [7.255, 5.851, 16.381], [3.712, 3.172, 15.246], [9.132, -0.048, 17.789], [3.484, 9.308, 20.166], [3.655, 7.308, 15.478], [1.14, 3.746, 13.792], [2.002, 1.66, 13.211], [5.96, 4.027, 18.911], [9.686, 5.455, 13.103], [5.892, 1.689, 19.425], [8.237, 3.941, 17.301], [9.808, 7.76, 14.396], [8.596, 0.504, 13.188], [9.347, 1.508, 15.584], [8.383, 9.371, 15.298], [1.726, 3.646, 16.125], [10.727, 4.231, 18.614], [7.247, 5.882, 13.861]]}, "run_times": ["melt and quench of 2 cells with the learned potential PET-MAD, 64 runs (164 atoms): 1,841 to 7,386 s each on 4 vCPUs (AMD EPYC, Intel Xeon).", "r²SCAN relaxation in VASP, 128 runs (164 atoms): 1,684 to 7,032 s each on 16 vCPUs (AMD EPYC, Intel Xeon).", "HSE06 single point in VASP, 4 runs (164 atoms): 1,469 to 5,395 s each on 16 vCPUs (AMD EPYC, Intel Xeon)."]}